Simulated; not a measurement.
{"formula": "In3GaAs4", "space_group": "P-43m", "property": "a calculation that gave no result", "of": {"calculation": "a search for hops in a learned potential", "settings": {"ion": "As", "by": "interstitial"}}, "method": {"name": "a search for hops in a learned potential, for the crystal as relaxed in r²SCAN+rVV10", "program": "UPET 0.3.1, and the DFT code"}, "caution": "The crystal's structure or ground state is in some doubt; see the notes after the results.", "structure": {"cell": {"a": 5.973}, "sites": [["In", "3c", 0, 0.5, 0.5], ["Ga", "1a", 0, 0, 0], ["As", "4e", 0.2395, 0.2395, 0.2395]], "relaxed_in": "r²SCAN+rVV10", "starting_structure": "an ordered model of a disordered alloy, made by putting other elements into a structure from the Materials Project or the Crystallography Open Database and relaxing it with the learned potential PET-OMat"}, "ground_state": {"method": "r²SCAN+rVV10", "program": "dft", "energy_above_hull_meV_per_atom": 15, "magnetic_order": "none"}, "notes_on_the_results": {"notes": ["No barrier is given for interstitial As, since the search in the learned potential failed to reach the saddle of a hop that may decide the barrier, and a second search, in PET-OMat, gave no sound path either. So DFT had no sound path to calculate. The search ran in the learned potential PET-MAD, in a supercell of 64 atoms that repeats every 11.9 Å, with the crystal's lattice held. The interstitial and its saddles were then relaxed again in a cell of 256 atoms (20.7 Å), whose energies are given. The potential has no notion of charge. The interstitial can rest in several forms. Form A is at (0.11, 0.11, 0.80), with 1 Ga at 2.32 Å and 2 As at 2.45 Å (1 atom of Ga has moved 1.0 Å). Form B, which is 0.14 eV higher, is a pair of As atoms 2.39 Å apart that share one As site. Form C, which is 0.19 eV higher, is at (0.13, 0.30, 0.60), with 2 As at 2.42 to 2.46 Å and 1 In at 2.50 Å (1 atom of In has moved 1.1 Å). Form D, which is 0.63 eV higher, is at (0.42, 0.50, 0.50), with 2 As at 2.53 to 2.69 Å and 5 In at 2.70 to 3.13 Å. Energies are counted from the interstitial's lowest form. The interstitial's lowest hops are one from form A to form A, of 0.75 Å along ⟨110⟩, with its saddle at 0.27 eV; one from form A to form B, in which 2 atoms move together, by 1.89 and 1.43 Å, at 0.37 eV; one from form A to form B, in which 2 atoms move together, by 1.48 and 1.43 Å, at 0.37 eV; one from form C to form C, of 0.87 Å along ⟨110⟩, at 0.50 eV (0.68 in the smaller cell); one from form B to form C, in which 2 atoms move together, by 1.88 and 1.23 Å, at 0.65 eV. Of 35 candidate hops, 16 were followed to a saddle, and 6 of those proved to be several hops in a row. As the potential relaxes them, without DFT, the hops that it followed to a saddle cross the crystal in all three directions at 0.65 eV, which is at best an upper limit. That figure doesn't count as a value. As the potential relaxes it, a form of the interstitial has equivalent places 0.7 Å apart, which the search counts as one. No saddle was sought for the step between them, so if the path needs that step, the barrier may be higher. Halfway along, and roughly relaxed by the potential in the smaller cell, 2 hops whose saddles weren't reached lie at 0.39 eV and 0.49 eV (though its saddle is probably over 0.53). The search broke down there, so that is no result. Their bands had their highest images at 3.62 eV and 0.73 eV when given up, which is no result either. The search was then repeated with PET-OMat as the potential. As the potential relaxes them, without DFT, the hops that it followed to a saddle cross the crystal in all three directions at 0.53 eV, which is at best an upper limit. That figure doesn't count as a value. As the potential relaxes it, a form of the interstitial has equivalent places 0.7 Å apart, which the search counts as one. No saddle was sought for the step between them, so if the path needs that step, the barrier may be higher. Halfway along, and roughly relaxed by the potential in the smaller cell, 2 hops whose saddles weren't reached lie at 0.29 eV and 0.31 eV. The search broke down there, so that is no result. Their bands had their highest images at 7.98 eV and 9.49 eV when given up, which is no result either. Every barrier, place, length and energy here, but the perfect crystal's, comes from structures that the learned potential relaxed and DFT didn't. Fixed settings of the search for hops, unless a run says otherwise: BFGS relaxes the defect's forms to 0.015 eV/Å or for 150 steps, whichever comes first. A band starts with 5 to 9 images between its ends, and has springs of 1 eV/Å² and the improved tangent. FIRE moves it to 0.3 eV/Å or for 25 steps, and then, with its top image climbing and looser limits for the others, to 0.04 eV/Å or for 80 steps. A band that passes a resting place is split there. A top image that hasn't settled is then moved on its own, by BFGS. A hop is given up if its ends relax to other places, if over 0.12 eV/Å is left on its top image, or if an atom jumps over 2.2 Å between images. In a larger cell BFGS relaxes each form and saddle to 0.01 eV/Å or for 110 steps, with a saddle kept from moving along its band. Any band still running 120 minutes into the search is stopped, and so is any relaxation at 180 minutes. Within one search, any second potential only recalculates the energies, with no atom moved, and its figures aren't given here.", "The remaining notes are on the crystal's structure and ground state.", "In r²SCAN+rVV10, a gap as narrow as this crystal's is often half the real one, or less."]}, "run_times": {"this_calculation": ["The learned potential PET-MAD, relaxations and nudged elastic bands for an interstitial's hops (65 atoms, at least 16 paths, minima and saddles relaxed again with 257 atoms): 45 min on 16 vCPUs (AMD EPYC).", "The learned potential PET-OMat, relaxations and nudged elastic bands for an interstitial's hops (65 atoms, at least 12 paths, minima and saddles relaxed again with 257 atoms): 18 min on 16 vCPUs (AMD EPYC).", "Together these used 17 vCPU-hours."]}}